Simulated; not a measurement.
{"formula": "La4Ni3O10", "space_group": "Cmce", "property": "relaxed structure and ground state", "method": {"name": "HSEsol", "program": "dft", "in_general": "The crystal is relaxed with density functional theory in a plane-wave PAW code, using HSEsol, a hybrid of PBEsol with a quarter of exact exchange at short range, with spin. DFT starts from a learned potential's guess (PET-MAD or PET-OMat) where that lies near the starting structure, and from the starting structure too where the guess goes far. A few collinear magnetic orders are tried wherever a moment survives, and the relaxation keeps the starting symmetry unless such an order lowers it. All this is at 0 K, for perfectly ordered crystals, without zero-point energy, spin–orbit coupling, a Hubbard U or long-range dispersion forces. Here r²SCAN relaxes each crystal first and searches its magnetic orders. HSEsol then relaxes it again on a coarser k-mesh, and its energy is corrected to the usual mesh by the change that r²SCAN shows between the two. In HSE06, where we tested it, that leaves an error of about 2 meV per atom in an insulator, and up to 20 in a metal. Where both functionals give a crystal no moments and a gap of over 0.15 eV, and r²SCAN shows that the coarser mesh displaces its structure, that is corrected in the same way.", "caveats": ["Elemental Ni's magnetic order and energy are in doubt, since its d orbitals have several states. In our tests in HSE06, a ferromagnet of lower symmetry lay 0.05 eV per atom below the cubic one that was compared.", "HSEsol keeps HSE06's screening length, which HSE06's authors chose partly by its agreement with 13 solids' measured band gaps."]}, "notes": ["HSEsol began from r²SCAN's result, and ran on a coarser k-mesh. Its energy is corrected to the usual mesh by the change that r²SCAN shows between the two, which in a metal leaves it uncertain by 5 to 20 meV per atom.", "Elemental Ni's magnetic order and energy are in doubt, since its d orbitals have several states. In our tests in HSE06, a ferromagnet of lower symmetry lay 0.05 eV per atom below the cubic one that was compared."], "values": {"volume_Å3_per_atom": 11.8, "density_g_per_cm3": 7.38, "formation_energy_eV_per_atom": -2.676, "band_gap_eV": 0.0, "magnetic_order": "ferromagnetic", "net_spin_moment_μB_per_formula_unit": 4.0, "largest_atomic_spin_moment_μB": 1.43}, "structure": {"cell": {"a": 5.35, "b": 27.574, "c": 5.44}, "sites": [["La", "8f", 0, 0.068, 0.4988], ["La", "8f", 0, 0.1985, 0.49], ["Ni", "4a", 0, 0, 0], ["Ni", "8f", 0, 0.1387, 0.9987], ["O", "8e", 0.25, 0.0098, 0.25], ["O", "8e", 0.25, 0.1324, 0.25], ["O", "8e", 0.25, 0.3549, 0.25], ["O", "8f", 0, 0.0659, 0.9396], ["O", "8f", 0, 0.2165, 0.0412]], "relaxed_in": "HSEsol", "starting_structure": "a measured one from the Crystallography Open Database", "before_relaxation": {"space_group": "Cmce", "cell": {"a": 5.413, "b": 27.96, "c": 5.462}, "sites": [["La", "8f", 0, 0.0674, 0.4985], ["La", "8f", 0, 0.1997, 0.4908], ["Ni", "4a", 0, 0, 0], ["Ni", "8f", 0, 0.138, 0.9963], ["O", "8e", 0.25, 0.0057, 0.25], ["O", "8e", 0.25, 0.1338, 0.25], ["O", "8e", 0.25, 0.3549, 0.25], ["O", "8f", 0, 0.0689, 0.9553], ["O", "8f", 0, 0.2147, 0.0301]]}}, "measured": ["Measured at an unlisted temperature: a = 5.413 Å, b = 27.960 Å and c = 5.462 Å (Ling et al., Journal of Solid State Chemistry 152, 517, 2000; COD 1521522). The relaxed volume is 2.9% smaller. In the measured cell, the relaxed fractional coordinates put every atom within 0.12 Å of its measured place."], "notes_on_the_results": {"notes": ["Relaxed La₄Ni₃O₁₀: space group Cmce, 34 atoms in the primitive cell, 11.80 Å³ per atom, 7.38 g/cm³", "Neighbours: La1 has 11 O at 2.40 to 2.87 Å [1 more O at 3.04 Å]. La2 has 9 O at 2.36 to 3.04 Å. Ni1 has 6 O (2 at 1.85 and 4 at 1.93 Å) [NiO₆ octahedron]. Ni2 has 6 O at 1.91 to 2.16 Å [NiO₆ octahedron, uneven bonds]. O1 and O3 have 2 Ni at 1.91 to 1.93 Å (164 to 169° apart) and 4 La (2 at 2.44 to 2.49 and 2 at 2.86 to 2.87 Å). O2 has 2 Ni at 1.92 Å (170° apart) and 4 La (2 at 2.60 and 2 at 2.61 Å). O4 has 2 Ni at 1.85 and 2.03 Å (161° apart) and 3 La (1 at 2.40 and 2 at 2.70 Å). O5 has 1 Ni at 2.16 Å and 5 La at 2.36 to 3.04 Å. The shortest La–Ni distance is 3.14 Å, La–La 3.60 Å and Ni–Ni 3.81 Å.", "DFT ends in this structure both from the starting structure and from a learned potential's guess. Those two relaxations were in r²SCAN, from whose result HSEsol went on.", "Formation energy: −2.676 eV per atom, from double hcp La (space group P6_3/mmc), ferromagnetic fcc Ni (space group Fm-3m) and O₂ molecules.", "Magnetism: ferromagnetic, with a net moment of 4.00 μB per formula unit (μ₀M = 0.232 T). The pairs that O bridges at over 140° are Ni–O–Ni at 3.82 Å (161 to 170°). The moments within atomic spheres, whose radii are about 0.4 of each atom's shortest bond and so grow with it, are Ni1 0.94, Ni2 1.43, O5 0.06 μB. This order is the lowest that a search in r²SCAN found from 22 collinear starts. In r²SCAN itself, the best order with opposed spins lies 0.1 meV per Ni below parallel spins.", "r²SCAN had relaxed the crystal to 12.18 Å³ per atom.", "Band gap (HSEsol): none, as the valence and conduction bands overlap, by at least 0.85 eV."]}, "run_times": {"this_calculation": ["The learned potential PET-OMat, first guess at the structure, which DFT may not use (34 atoms): 14 s on 4 vCPUs (AMD EPYC).", "r²SCAN single point, 2 runs (34 atoms): 18 s (60 k-points, light settings) and 36 s (20 k-points, spin-polarised) on 4 vCPUs (Intel Xeon).", "r²SCAN single point, 23 runs (spin-polarised): from 21 s (34 atoms, 60 k-points, light settings) to 3.7 min (68 atoms, 120 k-points) on 16 vCPUs, summing to 25 min.", "r²SCAN relaxation, 4 runs (34 atoms, spin-polarised): from 45 s (40 k-points, 5 steps) to 3.1 min (240 k-points, 6 steps) on 16 vCPUs, summing to 7.3 min.", "r²SCAN single point, 6 runs (spin-polarised, light settings): from 41 s to 10 min (both of those: 34 atoms, 60 k-points) on 16 vCPUs, summing to 23 min.", "r²SCAN relaxation (34 atoms, 100 k-points, spin-polarised, 15 steps): 26 min on 16 vCPUs (AMD EPYC).", "r²SCAN+U single point, 32 runs (spin-polarised): from 13 s (34 atoms, 36 k-points) to 4.0 min (34 atoms, 60 k-points, light settings) on 16 vCPUs, summing to 26 min.", "r²SCAN+U single point, 6 runs (34 atoms, light settings): from 29 s (60 k-points) to 97 s (20 k-points, spin-polarised) on 4 vCPUs (Intel Xeon), summing to 6.7 min.", "r²SCAN+U search for the lowest filling of the orbitals, 2 runs (34 atoms, 9 k-points, spin-polarised, light settings): 59 s to 4.0 min each on 4 vCPUs (Intel Xeon).", "r²SCAN+U single point (34 atoms, 20 k-points, spin-polarised, light settings): 85 s on 4 vCPUs (Intel Xeon).", "HSEsol single point, with its SCF unconverged, 2 runs (34 atoms, 30 k-points, spin-polarised): 6.6 to 11 min each on 32 vCPUs (Intel Xeon).", "PBEsol+U single point, 5 runs (34 atoms, 9 k-points, spin-polarised): 19 to 49 s each on 4 vCPUs (Intel Xeon), summing to 3.0 min.", "PBEsol+U search for the lowest filling of the orbitals (34 atoms, 9 k-points, spin-polarised, light settings): 9.7 min on 4 vCPUs (Intel Xeon).", "PBEsol+U single point (34 atoms, 9 k-points, spin-polarised): 46 s on 4 vCPUs (Intel Xeon).", "HSEsol single point (34 atoms, 30 k-points, spin-polarised): 7.3 min on 32 vCPUs (AMD EPYC).", "HSEsol relaxation (34 atoms, 30 k-points, spin-polarised, 10 steps): 39 min on 32 vCPUs (AMD EPYC).", "Together these used 65 vCPU-hours."]}}